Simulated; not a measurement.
{"film": "amorphous In–W oxide (In:W = 5:1)", "defect": "an oxygen vacancy", "series": "Oxygen vacancies in amorphous In–W oxide (In:W = 5:1), from site to site", "method": "Plane-wave PAW DFT in our DFT code, at the one k-point (¼, ¼, ¼) and at the film's own fixed lattice. r²SCAN found the structures, with the middle of a smooth cutoff at 330 eV in the searches and then at 540 eV. HSE06, DD-PBE0 and HISS are single points at those structures, at 510 eV. DD-PBE0 has 1/ε∞ = 0.258 of exact exchange, by the film's calculated ε∞, and HISS is a double range-separated hybrid. An even number of electrons was relaxed without spin, and then tested for a lower magnetic state in r²SCAN, but in the hybrids' single points only at saddles with a narrow gap, and where W has about a fifth or more of r²SCAN's highest filled level. \"HSE06, relaxed\" is no single point, but has each structure converged again in HSE06. At each charge DFT relaxed starting structures about the site, and for a full shell that stayed there a learned potential proposed more. The lowest form at the site was taken, which needn't be the lowest in the cell. Where hops were searched, it then settled, step by step, into any lower minimum that it reaches with its electrons kept, either over less than 0.2 eV or, if that minimum is no hop away, by a way no higher than its lowest hop. Values are for the settled form unless they say otherwise. No search was made for single electrons on one or two W ions, which r²SCAN may not hold. A vacancy lies at that O site of the perfect film which is left over when all O are matched to those by the least movement, so it can move while trapped electrons stay on some of the same metals. An ionised one often settles at another site, and its main level then includes that move. Annealing, which wasn't done, would let an ionised one find lower sites and the glass close up further about it, and so raise its levels. Where no other start held two electrons, some moved metals or an O by 1 to 3 Å to make room for them, and how fast such a form arises is unknown. A formation energy has the Fermi level at the conduction edge, counts O from ½O₂ and H from ½H₂ at rest, and has Kumagai and Oba's correction for a charge's images. A level (q/q′) is the Fermi level at which those charges tie. Levels are counted from the same method's conduction edge in the perfect cell, with its atoms at rest, so a negative one is in the gap and a positive one in the band. That edge is at Γ, from a 2×2×2 mesh. Electrons that spread over more than a quarter of the atoms are the band's, and give no value. Atoms' shares and charges, lengths and harmonic wavenumbers are r²SCAN's. A free energy adds the ideal gas and three modes for each atom that comes or goes, and no other change in the film's vibrations or edges. To see whether the glass itself had relaxed, each full shell's form was undone, with any missing O put back in the best of up to 25 holes. A form one hop away wasn't, and may include such a gain. It's the end of one of the lowest few hops, and others may end lower. A metal counts as bonded to O and to H within 2.65 and 2.45 Å for In and 2.55 and 2.25 Å for W. A bond to O is broken or made if it passes that by 0.15 Å on both sides. Coordinates are in Å from the O, the vacant site, the H or the middle of two H.", "film's_making": "The film is modelled by 6 cubic and periodic cells of 165 atoms, with no surface and no hydrogen of their own. They're fully oxidised (In at +3, W at +6), so no cation dopes them, and they have no carriers. A learned potential cooled each from a melt, at 30 K/ps from 1,900 to 700 K, at no pressure. Its cations began mixed at random, and cells so small can't show whether they would separate. r²SCAN relaxed the cells to zero pressure, though a cube keeps a shear stress, mostly of 1 to 2 GPa, and aged them: it put a vacancy (neutral, and +2) or a proton at each O, or a hydride beside each metal atom, relaxed, undid that and relaxed again, and kept forms that were over 0.04 eV lower with no O–O or metal–metal bond. A wider search can still find lower ones. A sputtered or ALD film isn't made so, and its structure may differ.", "known_errors": "A random sample of defects was repeated, across some tens of amorphous oxides of In or Sn with various other cations. At the same structures, 34 r²SCAN levels differed in VASP by 0.03 eV, and 70 formation energies by 0.05 (root mean squares; 2 and 4% of the gap). From each method's conduction edge, 136 levels lay on average 0.53 eV higher in r²SCAN than in the RPA with G₀W₀'s edge, and 0.38 higher in HSE06 (20 and 14% of G₀W₀'s gap). DD-PBE0's and HISS's differed from the RPA's by 2 and 4% of it (root mean squares), though their gaps are 19 and 23% wider. None of those was a one-electron level, or that of a hydroxyl's own search. The following tests are of the same methods in amorphous In–Ga–Zn oxides, and not in this film. At 34 sites r²SCAN's search was repeated with twice the effort and another seed. Of their 60 forms, 49 kept their energy within 0.05 eV. Seven came out lower, by up to 0.4 eV (about 30% of r²SCAN's gap), and four higher, by up to 0.75. Forms in five compositions were relaxed again in cells eight times as large, in r²SCAN at the lower cutoff and with no new search. Some bare vacancies then gave their electrons to the band, and fell by 0.4 to 1.5 eV (30% of r²SCAN's gap or more), so the small cell can hold forms that a film wouldn't. They were all three neutral ones whose filled level lay within 0.3 eV of the conduction edge, three of 13 from there to 0.7, and seven of nine at +1 within 0.6, but none of 13 deeper forms. With electrons kept at the defect, 39 levels moved by 0.05 eV (root mean square; 4% of that gap), and 81 formation energies by 0.06, but 20 others, in which more than five atoms move over 0.5 Å, by 0.18 (15%). Where the ionised vacancy barely stays at its site, how far it settles depends on the search. ", "lab_check": "Nothing that this method gives for defects in this film has been checked against measurements. Against six measured amorphous oxides with Sn or Mg, HSE06's gaps were on average 31% too narrow, and HISS's and DD-PBE0's 12 and 15% off (root mean squares). What follows is of the same method in oxides of In, Ga and Zn alone. We found no measured thermodynamic level or formation energy of this defect in an amorphous film, so those and their trends with composition are unchecked. In crystalline ZnO, each method makes the vacancy deep, with no stable +1 charge, as is observed. Its filled level's depth there was 32% (1.0 eV) less than its absorption peak's energy in HSE06, which misses our bar of 0.8 eV, and 9 to 11% less in DD-PBE0 and HISS. With no bar set, 53 neutral vacancies' filled levels in amorphous InGaZnO₄ were compared with the mean optical depths of states in two sorts of transistor, which were put down to vacancies only by comparison with DFT. On average HSE06's were 17 and 31% too shallow, DD-PBE0's 36 and 13% too deep, and HISS's within 15%. HSE06's gap of amorphous InGaZnO₄ is 21% under measured ones, and DD-PBE0's and HISS's are 8 to 9% over.", "cell": {"atoms": "In50 W10 O105", "side_Å": 13.13, "film's_density_g/cm³": 6.73}, "site": "cell 3, site 143 (In2W), an O that was chosen at random, apart from its cell's others", "that_O_in_the_perfect_film": {"its_metals_(and_how_many_O_each_has)": "W at 1.94 Å (6 O), In at 2.21 Å (6 O), In at 2.23 Å (6 O)", "Bader_charge_e": -1.25, "electron's_potential_energy_over_the_mean_at_O_eV": 0.06, "atoms_within_3.5_Å_xyz": "O 0.00 0.00 0.00; W 0.56 -1.27 1.35; In 1.75 0.58 -1.22; In -0.60 2.13 0.27; O 2.09 -1.44 -0.08; O -1.18 -1.48 1.87; O 1.24 -0.14 2.49; O 0.54 2.27 -1.51; In -2.94 -0.04 0.18; O -0.15 -2.94 0.00; O 0.98 -0.64 -2.75; In 0.10 -2.33 -1.91; O -2.25 1.49 1.35; O -2.37 1.46 -1.46; O 3.13 1.21 0.36; O 0.76 2.83 1.70; O -2.81 -1.85 -0.66"}, "cell's_gap_eV": {"r²SCAN": 1.88, "HSE06": 2.87, "DD-PBE0": 3.65, "HISS": 3.78, "HSE06, relaxed": 2.92}, "calculated_static_permittivity_in_the_correction": 15.1, "charges": [{"charge": "+2", "starting_structures": "28, of which 5 went to another place or bonding", "has_settled_at_another_O_site": {"its_metals_(and_how_many_O_each_has)": "W at 1.75 Å (6 O), In at 2.45 Å (6 O)", "Bader_charge_e": -1.01, "electron's_potential_energy_over_the_mean_at_O_eV": -0.47}, "from_the_chosen_site_Å": 2.78, "film's_change": {"furthest_move": "O by 2.11 Å", "move_over_0.5_Å": "2 O and 1 W", "bonds_broken": "2 In–O", "bonds_made": "5 In–O"}, "atoms_within_3.5_Å_xyz": "O 1.90 -0.77 0.26; O -0.75 0.27 -1.94; W -0.85 -1.52 -1.55; In 1.85 0.62 1.79; O 0.03 -2.65 -0.43; O -2.45 -1.41 -0.74; O 0.46 -0.53 2.92; O -0.42 3.04 -0.69; O -1.95 -1.67 1.88; In 2.72 -0.54 -1.65; O 1.92 1.40 -2.25; O 0.70 -1.53 -2.93; O 0.62 2.36 2.41", "formation_energy_eV": {"r²SCAN": 3.74, "HSE06": 3.88, "DD-PBE0": 4.61, "HISS": 4.87, "HSE06, relaxed": 3.94}, "of_which_the_images'_correction_in_r²SCAN_eV": 0.39, "a_lower_form_one_hop_away": {"hop": "the vacancy moves", "barrier_in_r²SCAN_eV": 1.22, "formation_energy_eV": {"r²SCAN": 3.58, "HSE06": 3.89, "DD-PBE0": 4.63, "HISS": 5.14}}, "formation_energy_at_the_chosen_site,_before_it_settles_eV": {"r²SCAN": 3.86, "HSE06": 4.09, "DD-PBE0": 4.83, "HISS": 5.25, "HSE06, relaxed": 4.18}, "to_add_for_a_free_energy_eV": {"for its O, against 0.2 bar of O₂": {"100 °C": -0.39}}}, {"charge": "+1", "starting_structures": "1, of which 1 gave electrons to the conduction band", "no_form": "r²SCAN found none here, and the hybrids weren't tried."}, {"charge": "0", "starting_structures": "56, of which 45 gave electrons to the conduction band, 3 trapped their charge elsewhere in the film and 8 went to another place or bonding", "no_form": "r²SCAN found none here, and the hybrids weren't tried."}], "level_(+2/0)_from_the_conduction_edge_eV": "None was found: in r²SCAN no starting structure held further electrons at the defect while that stayed at its site, so there it's a shallow donor.", "note_on_the_runs": "A run of rough relaxations has up to four, with the time of all and the steps of the longest.", "run_times": ["rough r²SCAN relaxations of a search, in our DFT code, 34 runs (164 to 165 atoms): 64 to 1,497 s each on 4 vCPUs (AMD EPYC, Intel Xeon).", "relaxations with a learned potential, and not DFT (164 atoms): 8 s on one shared H100.", "r²SCAN relaxation and single point, in our DFT code, 4 runs (164 to 165 atoms): 229 to 368 s each on 8 vCPUs (AMD EPYC, AMD EPYC 9755).", "single points in HSE06, DD-PBE0, HISS, with the search for lower states, in our DFT code, 3 runs (164 to 165 atoms): 43 to 55 s each on one H100.", "HSE06 relaxation and single point, in our DFT code, 3 runs (164 to 165 atoms): 23 to 29 s each on one H100.", "the molecule O₂ in each method, in our DFT code (2 atoms): 322 s on 8 vCPUs (Intel Xeon).", "r²SCAN force constants by finite differences, in our DFT code (165 atoms): 311 s on 8 vCPUs (AMD EPYC 9755).", "single points in r²SCAN, HSE06, DD-PBE0, HISS, with the search for lower states, in our DFT code (165 atoms): 134 s on one H100.", "single points in HSE06, with the search for lower states, in our DFT code (165 atoms): 40 s on one H100."]}